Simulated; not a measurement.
{"formula": "NaLa2WO6", "space_group": "P2_1/c", "property": "refractive index and optical absorption", "method": {"name": "r²SCAN+U by independent particles, moved to HSE06's gap, without excitons, local fields, phonons or spin–orbit coupling", "program": "dft", "known_error": "We have no test on magnets, and in our tests on 54 other crystals with direct gaps over 1.2 eV, it missed the refractive index measured below the gap by 3% on average."}, "notes": ["In a magnet one shift for all transitions is crude, and those within an ion's own shell, which colour many such crystals, are missing. If p, d or f levels of W form a band edge, spin–orbit coupling mixes them, which can brighten a weak or forbidden transition, though not one that parity forbids, and can shrink the spread between polarisations. r²SCAN+U misplaces the f levels of La, so the transitions from or to them are unreliable.", "Spin–orbit coupling, which is left out, may change the gap and this spectrum.", "The onsets share the error of HSE06's gap. In our one test on a magnet of a 4d or 5d metal HSE06's gap was about 2 eV wider than the measured one, and in 44 magnetic insulators of 3d metals it missed by 0.7 eV on average.", "Coordinates of k are in the reciprocal axes of the conventional cell.", "The remaining notes are on the crystal's structure and ground state.", "The gap in r²SCAN+U may be too narrow, but a U on Mo or W can also open a gap in a crystal that is really a metal.", "The magnetic orders were compared without spin–orbit coupling, which is strong on W, and can change which is lowest.", "r²SCAN+U can choose the wrong magnetic order, or give one to a crystal that really has none.", "A U can give moments to a compound with one d electron that really has none, as it does the metal SrVO₃, and VO₂, whose ions really pair."], "caution": "Some of these results are doubtful; see the notes after them.", "values": {"refractive_index_at_long_wavelengths": 2.17, "electronic_permittivity": 4.71, "refractive_index_at_589_nm": 2.24, "refractive_index_at_589_nm_by_polarisation": {"along b": 2.17, "at 16° from c": 2.23, "at 51° from a": 2.3}, "birefringence_at_long_wavelengths": 0.072, "birefringence_at_589_nm": 0.129, "abbe_number": null, "onset_of_direct_absorption_at_1_per_μm_eV": 1.82, "onset_above_band_gap_eV": 0.11, "onset_of_direct_absorption_at_10_per_μm_eV": 3.32, "direct_absorption_at_589_nm_per_μm": 0.046, "efficiency_of_an_ideal_solar_cell_0.5_μm_thick_by_direct_absorption_percent": 13.2}, "structure": {"cell": {"a": 5.694, "b": 5.898, "c": 9.885, "beta": 124.67}, "sites": [["Na", "2a", 0, 0, 0], ["La", "4e", 0.2341, 0.0644, 0.7476], ["W", "2d", 0.5, 0, 0.5], ["O", "4e", 0.1652, 0.1697, 0.453], ["O", "4e", 0.2594, 0.7221, 0.4312], ["O", "4e", 0.3822, 0.0395, 0.2691]], "relaxed_in": "r²SCAN+U (U = 3 eV on W)", "starting_structure": "a calculated one from the Alexandria database"}, "ground_state": {"method": "r²SCAN+U", "program": "dft", "energy_above_hull_meV_per_atom": 8, "magnetic_order": "antiferromagnetic", "kind_of_order_is_decided_in_this_method": false}, "notes_on_the_results": {"notes": ["The least direct gap is 1.78 eV, as in HSE06. The band gap in HSE06 is 1.71 eV, and without phonons nothing is absorbed between the two.", "The transition across r²SCAN+U's least direct gap, at the zone-boundary point k = (0.5, 0, 0), is forbidden or nearly so: its Kane energy 2|p|²/m is under 0.01 eV. No transition at that point up to 3.0 eV higher has a mean Kane energy of 1 eV.", "Some polarisation reaches 1 per μm at 1.79 eV, and at 2.24 eV all of them do, a spread of 0.45 eV. The first polarisation lies along b and the last at 6° from c, 90° apart. In between, the strongest absorption falls back to 0.01 per μm, at 2.08 eV.", "Up to 9 eV, the mean ε₂, smoothed by 0.1 eV, has peaks of 0.41 at 1.9 eV, 0.36 at 2.3 eV, 1.5 at 3.4 eV and 4.8 at 5.2 eV.", "Light of 589 nm lies above the direct gap, so the index there is the real part of a complex one, which we haven't tested and which can change fast with the wavelength. The mean index doesn't rise from 656 nm to 486, where it is 2.31 and 2.26, so it has no Abbe number.", "Sunlight (AM1.5G) offers 22.2 mA/cm² above the band gap of 1.71 eV, of which a film 500 nm thick on a mirror, with no reflection at its front, absorbs 10.3 by direct transitions. With only the radiative loss of a perfect absorber with that gap, a film's efficiency would be 13.2%.", "HSE06 can hold up moments and open a false gap in a compound of a 4d or 5d metal that is really a metal, as many ruthenates and molybdates are.", "The remaining notes are on the crystal's structure and ground state.", "The lowest calculated mixture of competing phases rests on the fitted energy of W, with which that metal's compounds are usually off by 0.1 eV for each of its atoms, and seldom by over 0.3. Alloys and other metal-rich compounds of W are left out in r²SCAN+U, and one of them might lower the mixture.", "The magnetic order is undecided, since the lowest states are too close to rank with confidence.", "The gap depends on the order: in r²SCAN+U and on the same k-points, another state, with a net moment of 1.0 μB per formula unit, has a gap that is 0.26 eV narrower."]}, "run_times": {"this_property": ["HSE06 single point with band energies, 2 runs (20 atoms, 36 k-points, bands at 10 k-points, spin-polarised): 2.2 min each on 16 vCPUs (Intel Xeon).", "PBEsol+U single point, 2 runs (20 atoms, 12 k-points, spin-polarised): 15 s each on 4 vCPUs (Intel Xeon).", "PBEsol+U search for the lowest filling of the orbitals (20 atoms, 12 k-points, spin-polarised, light settings): 1.7 min on 4 vCPUs (Intel Xeon).", "r²SCAN+U single point with independent-particle optics (20 atoms, 150 k-points, 75-point k-mesh for the optics, 199 bands, k·p interpolation between the k-points, spin-polarised): 2.4 min on 16 vCPUs (Intel Xeon).", "r²SCAN+U single point with independent-particle optics (20 atoms, 150 k-points, 1 k-point for the optics, 87 empty bands, spin-polarised): 2.5 min on 16 vCPUs (Intel Xeon).", "Together these used 2.6 vCPU-hours."]}}